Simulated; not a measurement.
{"formula": "Sc2Cu2Zn3", "space_group": "C2/m", "property": "electric field gradients and quadrupole couplings", "method": {"name": "r²SCAN", "program": "dft", "known_error": "In our tests on 74 crystals, 83 quadrupole couplings of various elements lay typically 10% from the measured ones, and within 25% four times in five, though small ones can be far off."}, "notes": ["The gradients are for atoms at rest. Vzz is the tensor's principal value of largest size. A coupling is the size of eQVzz/h, for the isotope's tabulated quadrupole moment Q (Stone, IAEA, INDC(NDS)-0833, 2021). A site's number counts its element's sites in the structure's order."], "caution": "Some of these results are doubtful; see the notes after them.", "structure": {"cell": {"a": 9.038, "b": 4.129, "c": 6.35, "beta": 111.79}, "sites": [["Sc", "4i", 0.3568, 0, 0.2282], ["Cu", "4i", 0.355, 0, 0.7947], ["Zn", "2a", 0, 0, 0], ["Zn", "4i", 0.1196, 0, 0.4354]], "relaxed_in": "r²SCAN", "starting_structure": "a calculated one from the Alexandria database"}, "values": {"sites": {"Sc": {"Vzz_1e21_V_per_m2": 0.62, "asymmetry": 0.07, "isotope": "45Sc", "quadrupole_coupling_size_MHz": 3.29, "highest_NQR_line_MHz": 0.704}, "Cu": {"Vzz_1e21_V_per_m2": 3.52, "asymmetry": 0.64, "Vzz_axis": "at 78° to its shortest bond (to Zn)", "isotope": "63Cu", "quadrupole_coupling_size_MHz": 18.8, "highest_NQR_line_MHz": 10.0}, "Zn1": {"Vzz_1e21_V_per_m2": 7.36, "asymmetry": 0.28, "isotope": "67Zn", "quadrupole_coupling_size_MHz": 21.7, "highest_NQR_line_MHz": 6.42}, "Zn2": {"Vzz_1e21_V_per_m2": 2.32, "asymmetry": 0.48, "isotope": "67Zn", "quadrupole_coupling_size_MHz": 6.85, "highest_NQR_line_MHz": 1.97}}}, "ground_state": {"method": "r²SCAN", "program": "dft", "energy_above_hull_meV_per_atom": 18, "magnetic_order": "none"}, "notes_on_the_results": {"notes": ["By Löwdin's projections, Cu's d orbitals hold 9.73 electrons, and dxy + dx²−y² − (dxz + dyz)/2 − dz² is +0.02, with z along the axis of Vzz. These counts move charge from anions to cations, so they compare only between sites with like neighbours, and to about 0.03 electron. A positive imbalance makes Vzz more positive, but uneven p orbitals, which aren't counted, often outweigh it.", "At Sc, Zn1 and Zn2, a coarser mesh of k-points may change the gradient by up to a quarter, or by 0.04 × 10²¹ V/m² where it is small."]}, "run_times": {"this_property": ["r²SCAN single point with electric field gradients, 2 runs (7 atoms): 22 s (1,728 k-points) and 39 s (3,900 k-points) on 16 vCPUs (AMD EPYC).", "r²SCAN single point (7 atoms, 864 k-points): 17 s on 16 vCPUs (AMD EPYC).", "Together these used 21 vCPU-minutes."]}}